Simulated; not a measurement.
{"formula": "Ca3MnCl8", "space_group": "R-3m", "property": "Bader charges", "method": {"name": "r²SCAN+U+rVV10 (U = 1.7 eV on Mn), with Bader's analysis of the density", "program": "our DFT code", "known_error": "In our tests on over 100 crystals, our DFT code's and VASP's mean charges of an element differed by 0.01 e in the median, and by about 0.3 e at most, in perchlorates, where our DFT code's match a calculation with all the electrons."}, "notes": ["A Bader charge is not an oxidation state: in a salt it's usually smaller, and in an alloy it also counts how the atoms share the space.", "Our own script averages the atoms' charges, and gives any maximum of the density on a bond between two like atoms of a non-metal or metalloid to those atoms.", "The remaining notes are on the crystal's structure and ground state.", "In our tests on five chlorides and bromides, the gap in r²SCAN with a U was up to 1.5 eV too narrow.", "r²SCAN+U+rVV10 can choose the wrong magnetic order, or give one to a crystal that really has none."], "values": {"mean_charges_e": {"Ca": 1.59, "Mn": 1.46, "Cl": -0.78}, "mean_basin_volumes_Å3": {"Ca": 13.1, "Mn": 11.7, "Cl": 32.6}}, "structure": {"cell": {"a": 7.982, "c": 17.13}, "sites": [["Ca", "9d", 0.5, 0, 0.5], ["Mn", "3b", 0, 0, 0.5], ["Cl", "6c", 0, 0, 0.2486], ["Cl", "18h", 0.1574, 0.8426, 0.5809]], "relaxed_in": "r²SCAN+U+rVV10 (U = 1.7 eV on Mn)", "starting_structure": "a calculated one from the Alexandria database"}, "ground_state": {"method": "r²SCAN+U+rVV10", "program": "our DFT code", "energy_above_hull_meV_per_atom": 34, "magnetic_order": "antiferromagnetic"}, "notes_on_the_results": {"notes": ["The remaining notes are on the crystal's structure and ground state.", "The spins lie 7.3 Å or more apart and hardly couple, so they would be paramagnetic at all but the lowest temperatures."]}, "run_times": {"this_property": ["Our DFT code, r²SCAN+U+rVV10 single point with Bader charges (24 atoms, 108 k-points, spin-polarised): 63 s on 16 vCPUs (Intel Xeon)."]}}